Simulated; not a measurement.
{"formula": "Fe2VO4", "space_group": "C2/m", "property": "effective masses", "method": {"name": "r²SCAN+U without spin–orbit coupling or phonons, as the bare bands' conductivity masses, averaged over each edge's carriers at 300 K", "program": "The DFT code and BoltzTraP2 26.3.1"}, "notes": ["A carrier's mass is the harmonic mean over directions.", "The distance to the next band is the least at one k-point, among the states within 0.1 eV of the edge.", "A density-of-states mass is that of one band with both spins which would hold as many carriers.", "The moments are held in their order, which a real crystal may have lost at 300 K. Another order, even of nearly the same energy, can halve or double a heavy mass.", "These masses can depend strongly on the U, and with the same U two codes differed by a quarter in one of our tests. Real carriers in such a crystal may hop as small polarons, which are left out.", "Coordinates of k are in the reciprocal axes of the conventional cell.", "The remaining notes are on the crystal's structure and ground state.", "In our tests on oxides, the gap in r²SCAN with a U missed measured ones by 0.5 eV on average, and was about as often too wide as too narrow.", "r²SCAN+U can choose the wrong magnetic order, or give one to a crystal that really has none.", "With a U, an order of the d orbitals can distort a crystal far more than it really does."], "caution": "Some of these results are doubtful; see the notes after them.", "values": {"electron_mass_mₑ": 6.5, "electron_masses_by_direction_mₑ": {"at 3° from the normal to the ab plane": 4.3, "at 3° from a": 7.0, "along b": 12}, "electron_density_of_states_mass_mₑ": 7.5, "effective_density_of_conduction_states_at_300_K_per_cm3": 5.1e+20, "conduction_bottom_at": "near k = (0.23, 0, 0.37)", "distance_to_the_next_conduction_band_of_its_spin_eV": 0.06, "distance_to_the_conduction_bottom_of_the_other_spin_eV": 0.98, "hole_mass_mₑ": 5.2, "hole_masses_by_direction_mₑ": {"at 3° from the normal to the bc plane": 2.9, "along b": 7.6, "at 3° from c": 10}, "hole_density_of_states_mass_mₑ": 3.1, "effective_density_of_valence_states_at_300_K_per_cm3": 1.4e+20, "valence_top_at": "zone-boundary point k = (1, 0, 0)", "distance_to_the_next_valence_band_of_its_spin_eV": 0.09, "distance_to_the_valence_top_of_the_other_spin_eV": 0.31}, "structure": {"cell": {"a": 10.374, "b": 5.963, "c": 5.896, "beta": 124.36}, "sites": [["Fe", "2a", 0, 0, 0], ["Fe", "2c", 0, 0, 0.5], ["Fe", "4i", 0.3829, 0, 0.6314], ["V", "4e", 0.25, 0.25, 0], ["O", "4i", 0.2514, 0, 0.2387], ["O", "4i", 0.252, 0, 0.7732], ["O", "8j", 0.0146, 0.246, 0.7644]], "relaxed_in": "r²SCAN+U (U = 2.5 eV on Fe and 1 eV on V)", "starting_structure": "a calculated one from the Materials Project"}, "ground_state": {"method": "r²SCAN+U", "program": "dft", "energy_above_hull_meV_per_atom": 7, "magnetic_order": "ferrimagnetic"}, "notes_on_the_results": {"notes": ["The gap of these bands, 0.76 eV, is well under HSE06's, 1.46, but HSE06 can overstate the gaps of such compounds, so either may be the nearer.", "The remaining notes are on the crystal's structure and ground state.", "The crystal's structure is within 0.1 Å of space group Imma.", "The crystal's relaxation began in space group Imma with 14 atoms in the primitive cell, and didn't keep that symmetry."], "on_the_method": {"known_error": "We have no test on magnets or on bands as narrow as its electrons' and holes', whose masses depend strongly on the functional and the U, and whose real carriers often hop as small polarons."}}, "run_times": {"this_property": ["r²SCAN+U single point with band energies, 6 runs (14 atoms, 245 k-points, spin-polarised): from 9 s (bands at 1 k-point) to 37 s (bands at 320 k-points) on 16 vCPUs (AMD EPYC), summing to 2.4 min.", "BoltzTraP2, band interpolation and Boltzmann transport (14 atoms, 6 bands, 453 irreducible k-points): 12 s on 4 vCPUs (AMD EPYC).", "Together these used 40 vCPU-minutes."]}}